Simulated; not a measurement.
{"what": "Modifying a surface, as before an etch: O replaced by S, on bare monoclinic HfO₂(-111)", "coverage": "4 exchanges in the cell, which is 3.1 per nm², or 4/3 for each (1×1) cell of the unreconstructed face", "series": "The coverage changes, through 1, 2, 4, 7, 9 and 14 in the cell.", "method": "Plane-wave PAW DFT in our DFT code, with a smooth cutoff centred on 570 eV, a Γ-centred 2×2 mesh, a dipole correction, and Gaussian smearing of 0.02 eV, extrapolated to zero. Slabs and gases were relaxed in r²SCAN+rVV10. RPBE, rev-vdW-DF2 and HSE06 are single points on the r²SCAN+rVV10 structures and lattice, and of those only rev-vdW-DF2 has dispersion. The cell keeps the untreated lattice, so a modified layer can be strained. Energies have no zero-point, thermal or spin–orbit terms, and none is a barrier. Each slab's energy had a search for lower electronic states, spin-polarised ones included (a lighter one in HSE06). Each gas is the lowest of a few shapes, in each functional's own lowest spin, which needn't be the measured ground state.", "starting_surface": "Hf₃₆O₇₂, over 131.0 Å². The slab was cut from the bulk crystal, with 3 trilayers, of which the lowest is held. Its back is bare and relaxed.", "search": "Basin hopping with short anneals, on the learned potentials PET-MAD-XS and PET-MAD-S (1.6), which have no spin, tried 6,014 structures, with the added atoms on the surface, in its bonds and beneath it. The lowest structures on like materials were also tried here, first on a learned potential. The surface's own atoms could move, but none was added or lost beyond the exchange, which fixes only the net composition. A structure didn't count if a molecule had come off, if two like added atoms had bonded, if one lay among the held atoms, or if it stood over 6 Å above the starting top. DFT calculated 16 of them and relaxed 6, with PET-MAD-S choosing the optimiser's steps. The lowest in this cell needn't be the real surface's form, nor one that it can reach.", "known_errors": "This surface's values haven't been checked against measurements. On elemental metals, r²SCAN+rVV10 overbound 14 measured adatoms by a mean 12% of their bonds (0.41 eV), and RPBE erred by 5%. Against nine measured enthalpies of reactions among main-group gases, the bare electronic energies were off by a mean 2% (0.16 eV) in r²SCAN+rVV10, 8% in RPBE, 5% in rev-vdW-DF2 and 2% in HSE06. Against four of tungsten's fluorides, which also lack spin–orbit coupling, r²SCAN+rVV10 overbound by a mean 7% (0.9 eV). Removal energies haven't been checked against measurements, and aren't etch rates. They can jump by several eV between coverages, with how well the hole heals. Of about 1,600 whose remaining atoms another calculation also reached, a fifth were over 10% lower with the rest in its lowest known form. RPBE's removal energies can be far below the others'. In one test each on Si, TiN and HfO₂, relaxing the slabs in RPBE at its own volume raised them by 1, 5 and 19% (up to 0.65 eV), which closed under a fifth of that difference. A second search, twice as hard and from another seed, ended over 0.05 eV a cell above or below the first in 3 of 78 plain overlayers, and in 33 of 76 rebuilt layers. Those 33 differed by a median 3% of the mean reaction energy (0.04 eV), and four by over 10%. On the same structures and one k-point, VASP differed from our DFT code by a mean 0.7% in both 173 reaction energies (0.01 eV) and 100 removal energies (0.03 eV).", "lowest_structure_in_r²SCAN+rVV10": "The added atoms lie on the surface, and break none of its back bonds.", "reaction_energies_eV (negative is downhill)": [{"reaction": "O(surface) + H₂S(g) → S(surface) + H₂O(g)", "mean_from_the_starting_surface": {"r²SCAN+rVV10": -0.16, "RPBE": 0.03, "rev-vdW-DF2": -0.06, "HSE06": -0.19}, "methods_on_its_sign": "too near zero to tell", "mean_from_2_to_4_in_the_cell": {"r²SCAN+rVV10": 0.08, "RPBE": 0.25, "rev-vdW-DF2": 0.16, "HSE06": 0.05}}, {"reaction": "O(surface) + 1/2 S₂(g) → S(surface) + 1/2 O₂(g)", "mean_from_the_starting_surface": {"r²SCAN+rVV10": 1.51, "RPBE": 1.62, "rev-vdW-DF2": 1.6, "HSE06": 1.48}, "methods_on_its_sign": "they agree"}], "the_modified_layer": {"about": "All in r²SCAN+rVV10, as means over each group. For the surface's own atoms, two numbers are the values before and after the modification. Bonds are judged by distance. A back bond joins two of the starting surface's atoms, other than H and terminal groups, and counts as broken once it's 25% longer or another atom has gone into it. ICOHP (more negative for a stronger covalent bond, and not a bond energy) and the bond order ICOBI come from our DFT code's own, still provisional projection, and compare only between bonds of the same elements. Bader's charges are left out where their basins are in doubt. Löwdin's depend on the projection, and show only trends.", "added_atoms": [{"atoms": "3 S, bonded to 3 Hf", "height_over_those_Å": 1.42, "Bader_charge_e": -1.21, "Löwdin_charge_e": -0.5, "S–Hf": {"length_Å": 2.588, "range_Å": [2.49, 2.65], "ICOHP_eV": -3.86, "ICOBI": 0.66}}, {"atoms": "1 S, bonded to 2 Hf", "height_over_those_Å": 1.76, "Bader_charge_e": -1.1, "Löwdin_charge_e": -0.47, "S–Hf": {"length_Å": 2.451, "ICOHP_eV": -5.06, "ICOBI": 0.96}}], "lowest_and_highest_added_atom_over_the_starting_top_Å": [0.26, 0.58], "mean_distance_to_the_nearest_like_added_atom_Å": {"S": 4.06}, "the_surface's_atoms": [{"atoms": "9 Hf, bonded to 1 S of the added atoms", "rise_Å": 0.01, "Bader_charge_e": [2.69, 2.62], "change_of_Löwdin_charge_e": -0.12, "back_bonds_an_atom": {"before": 6.1, "kept": 5.1, "lost_in_the_exchange": 1.0}, "kept_back_bonds": {"to": "O", "length_Å": [2.119, 2.102], "ICOHP_eV": [-4.73, -4.82], "ICOBI": [0.587, 0.589]}}, {"atoms": "1 Hf, bonded to 2 S of the added atoms", "rise_Å": 0.02, "Bader_charge_e": [2.69, 2.55], "change_of_Löwdin_charge_e": -0.23, "back_bonds_an_atom": {"before": 6.0, "kept": 4.0, "lost_in_the_exchange": 2.0}, "kept_back_bonds": {"to": "O", "length_Å": [2.149, 2.097], "ICOHP_eV": [-4.47, -4.83], "ICOBI": [0.555, 0.592]}}], "broken_back_bonds_in_the_cell": 0}, "levels_eV": {"about": "The edges are the highest filled and lowest empty levels on the mesh, from the vacuum over the top face. The whole slab's are often states of its untreated back, so the upper half's take only levels with a third or more of their weight above about the starting slab's middle, and can jump by 1 eV or more as a level crosses that share. They are a thin slab's, which may be surface states, and aren't the bulk's ionisation energy or electron affinity.", "edges": {"r²SCAN+rVV10": {"before": {"whole_slab": [-6.84, -2.36], "upper_half": [-6.84, -2.36]}, "after": {"whole_slab": [-6.26, -3.38], "upper_half": [-6.26, -3.38]}}, "HSE06": {"before": {"whole_slab": [-7.53, -1.91], "upper_half": [-7.53, -1.91]}, "after": {"whole_slab": [-6.66, -2.97], "upper_half": [-6.66, -2.97]}}}, "rise_of_the_vacuum_level_over_the_held_atoms'_potential": {"r²SCAN+rVV10": 0.92, "RPBE": 0.91, "rev-vdW-DF2": 0.82, "HSE06": 0.95}}, "other_structures": {"others_that_r²SCAN+rVV10_relaxed_to_within_0.01_to_0.2_eV_a_cell": 1, "some_with_other_sites_or_bonds (which needn't be the next lowest)": [{"r²SCAN+rVV10_energy_above_this_one_eV_a_cell": 0.42, "added_atoms": "2 S bonded to 2 Hf; 2 S bonded to 3 Hf. Broken bonds of the surface's own: 0."}, {"r²SCAN+rVV10_energy_above_this_one_eV_a_cell": 1.76, "added_atoms": "3 S bonded to 3 Hf; 1 S bonded to 4 Hf, with at least one of those over 0.6 Å above it. Broken bonds of the surface's own: 1."}]}, "structure": {"about": "Relaxed in r²SCAN+rVV10, in Cartesian Å, and without its 63 deepest atoms.", "cell": [[11.87, 0.0, 0.0], [-4.945, 11.033, 0.0], [0.0, 0.0, 28.0]], "added": ["S 0.56 2.76 11.36", "S 3.76 5.29 11.04", "S -1.86 8.98 11.04", "S 9.31 1.60 11.03"], "others": ["O 1.07 10.04 10.75", "O 6.66 6.37 10.75", "O -2.36 5.37 10.29", "O 3.91 9.02 10.28", "O 3.29 1.65 10.27", "Hf -0.50 10.89 9.90", "Hf 5.08 7.22 9.89", "Hf -1.23 3.58 9.89", "O 6.32 8.87 9.87", "O 5.68 1.51 9.84", "O 0.01 5.18 9.66", "O 0.85 7.49 9.63", "Hf 5.10 10.54 9.62", "Hf 4.46 3.18 9.61", "Hf -1.16 6.87 9.60", "O 6.45 3.83 9.57", "O 0.18 0.15 9.56", "Hf 1.93 5.70 9.36", "Hf -3.68 9.40 9.35", "Hf 7.54 2.03 9.35", "Hf 2.05 9.14 9.35", "Hf 7.64 5.49 9.34", "Hf 1.45 1.75 9.32", "O -3.13 7.43 8.83", "O 8.07 0.06 8.82", "O 2.49 3.74 8.82", "O -2.37 10.86 8.64", "O 3.24 7.14 8.64", "O 8.85 3.49 8.64", "O -0.27 2.68 8.37", "O 0.36 10.05 8.30", "O 5.98 6.42 8.29", "O 5.16 10.22 7.63", "O 4.52 2.88 7.63", "O -1.10 6.60 7.61", "O -4.00 9.28 7.26", "O 1.61 5.60 7.25", "O 7.22 1.92 7.25", "O 1.76 1.84 7.08", "O 2.42 9.18 7.08", "O 8.03 5.51 7.07"]}, "beyond_DFT": {"method": "The RPA is exact exchange and the random-phase approximation's correlation on PBEsol's orbitals, in our DFT code, as single points without spin on the r²SCAN+rVV10 structures, and rSE adds renormalised single excitations. The slabs have one shifted k-point, or 2×2 where that needed a large correction, and 10 Å or more of vacuum, and the response a cutoff of 200 eV, with our DFT code's own corrections for the mesh and that cutoff. A 2×2 mesh moved three such energies by at most 2%, and six with large corrections by 1 to 22% (about 0.02 eV at most). 400 eV moved three on Si(100) by about 1%. These values haven't been checked against measurements.", "k_mesh": "1×1", "reaction": "O(surface) + H₂S(g) → S(surface) + H₂O(g)", "mean_from_the_starting_surface_eV": {"RPA": -0.12, "RPA+rSE": 0.09}, "doubts": ["rSE may overbind on a metal with an empty d shell: against 13 measured adsorptions on TiO₂ it did so by a mean 29% (0.23 eV), where the plain RPA erred by 8%."]}, "run_times": ["r²SCAN+rVV10 relaxation of the starting surface in our DFT code, with other functionals' single points (108 atoms): 774 s on 16 vCPUs (AMD EPYC).", "r²SCAN+rVV10 relaxations of a gas in our DFT code, with other functionals' single points, 4 runs (2 to 3 atoms): 143 to 800 s each on 8 vCPUs (AMD EPYC).", "relaxations with the treatment undone, on the learned potential PET-MAD-S (1.6): 448 s on 16 vCPUs (AMD EPYC).", "HSE06 single points in our DFT code, from r²SCAN+rVV10's states (108 atoms): 64 s on one H200.", "basin hopping on the learned potentials PET-MAD-XS and PET-MAD-S (1.6), 2 runs (108 atoms): 705 to 1,839 s each on 16 vCPUs (AMD EPYC).", "r²SCAN+rVV10 relaxations of a coverage's candidates in our DFT code, with other functionals' single points (108 atoms): 5,902 s on 16 vCPUs (Intel Xeon).", "relaxations with a learned potential, and not DFT (108 atoms): 1 s on one shared H100.", "HSE06 single points in our DFT code, from r²SCAN+rVV10's states (108 atoms): 1,556 s on 32 vCPUs (Intel Xeon).", "the RPA on PBEsol's orbitals, in our DFT code, 3 runs (3 to 108 atoms): 13 to 57 s each on one H100.", "the RPA on PBEsol's orbitals, in our DFT code (108 atoms): 51 s on one H200."]}